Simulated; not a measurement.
{"material": "amorphous SiO₂/largely crystalline HfO₂ with an oxide layer of 75% W and 25% Na", "family": "dipole layers between amorphous silica and largely crystalline hafnia", "design": {"dopant": "W", "codopant": "Na", "share": 25}, "added_cations_1e14_per_cm2": {"Na": 1.81, "W": 5.44}, "method": "Learned potentials made this structure. NEP89 quenched the two films, and PET-MAD relaxed them, and then, with every mass set to 25 u, melted the middle of the stack at 5000 K, held it at 3200 K for 4.5 ps, cooled it to 1400 K in 9 ps and then to 100 K, and relaxed it. r²SCAN at 500 eV (PAW, Γ point, dipole correction) then relaxed it for up to 12 steps, towards 0.12 eV/Å. Atoms tagged 0 stayed where the potentials put them, and those tagged 2 moved as one body. The undoped stacks' and crystalline oxides' values were calculated beforehand in the DFT code, with the same PAW files. A threshold shift is the vacuum step of a blank, which is the same stack with a layer of HfO₂, less this stack's.", "check_against_measurements": "This method missed its check: for six elements, differences between mean shifts were 0.32 V off, where 0.25 was allowed and predicting no change gives 0.44. That supports a large change's direction, and not its size. The other quantities are unchecked. No measured shift was compared for Na. No measured shift was compared for W.", "limits": "There is no silicon channel, gate metal or fixed charge, and the layer was put at the interface by hand. The potentials have no explicit long-range electrostatics. PET-MAD's energies favour large dipoles more than r²SCAN's do, so it probably exaggerates differences between layers. The slab's free faces can set its gap. The melt's height is fixed by an assumed volume for each oxide, which the added thickness mostly repeats.", "note": "This is one small glass. Its step scatters from glass to glass by 0.6 to 1.2 V, depending on the layer, so only the mean of many is a prediction. A state's shares are as the DFT code divides it among the atoms, and another division would give other shares.", "zero_of_the_shifts": "The blank only adds HfO₂ to HfO₂, which should shift nothing, yet its vacuum step lies 0.26 ± 0.05 V from that of the stack with no layer, for an unknown cause. So the zero of these shifts is unsure by about that much, and those from the blank were mostly more negative than the measured ones.", "threshold_shift_of_all_cells_V": {"mean": -0.614, "standard_error": 0.08, "cells": 126, "mean_from_the_stack_with_no_layer": -0.355}, "r2SCAN": {"vacuum_step_hafnia_less_silica_eV": -0.585, "slab_gap_eV": 1.453, "highest_filled_state_shares": {"O": 0.93, "Si": 0.0, "Hf": 0.06, "Na": 0.01, "W": 0.0}, "lowest_empty_state_shares": {"O": 0.39, "Si": 0.02, "Hf": 0.0, "Na": 0.0, "W": 0.59}, "threshold_shift_V": -0.163, "largest_force_left_eV_per_angstrom": 0.709, "dopants": {"Na": {"effective_coordination_number": 5.18, "oxygen_bond_angstrom": 2.462, "share_of_its_oxygens_on_Si": 0.46, "share_of_its_oxygens_on_Hf": 0.46}, "W": {"effective_coordination_number": 4.22, "oxygen_bond_angstrom": 1.82, "share_of_its_oxygens_on_Si": 0.31, "share_of_its_oxygens_on_Hf": 0.42}}, "Si_O_Si_bridges": 44, "oxygens_on_one_Si": 9, "O_O_bonds": 0}, "structure_from_the_learned_potentials": {"cell_angstrom": [10.5, 10.5, 30.0], "elements": "O Si Si O Si Si O O O O O O O O Si Si O Si O O Si O Si O O O O O O O O O Si Si Si Si O Si O O O O O O O O O Si Si Si O O Si O Si Si Si O O Si O Si O O O O O O O O Si O O O O Hf O Hf Hf O O Hf O O Hf O O O O O O O O O Hf O O O O Hf Hf O Hf Hf Hf O O Hf O Hf O O Hf Hf Hf O Hf O Hf Hf O Hf O O O O O O O O O O O O Hf O O Hf O O Hf Hf O O O O Na O O O W W O O O W O O W O W O O O O O Na O W O O", "tags": "001111010100100111101010100001111000001110011111100001000101111000001001212112212111211222221112121212211222212222211212111111122121111222211212111111111111111111111111111", "positions_angstrom": [[3.792, 8.636, 7.624], [7.759, 6.128, 5.891], [9.44, 1.091, 9.327], [8.596, 2.167, 10.213], [10.408, 8.773, 8.848], [2.318, 9.254, 10.786], [2.529, 9.743, 5.695], [4.151, 5.191, 9.842], [0.84, 8.974, 7.498], [9.633, 7.354, 8.961], [9.82, 1.981, 8.027], [0.315, 0.647, 6.007], [0.954, 8.728, 10.112], [5.934, 2.507, 5.601], [5.158, 8.145, 8.366], [6.579, 0.052, 11.69], [9.815, 3.8, 19.125], [3.193, 0.971, 9.044], [6.403, 1.327, 12.723], [5.305, 6.587, 7.983], [2.25, 1.428, 11.85], [7.894, 6.068, 7.502], [5.203, 5.243, 11.108], [7.062, 10.428, 5.555], [6.394, 2.985, 9.73], [6.581, 5.103, 5.443], [7.075, 1.338, 7.753], [5.059, 8.904, 5.318], [7.426, 7.683, 5.482], [5.335, 8.281, 9.927], [3.219, 8.109, 11.465], [6.208, 0.436, 10.179], [7.742, 3.776, 10.419], [0.003, 4.905, 6.03], [1.467, 10.311, 6.78], [2.9, 5.617, 5.824], [6.392, 8.9, 7.623], [5.436, 4.038, 5.908], [4.639, 4.099, 12.081], [5.176, 6.627, 11.958], [8.431, 3.83, 11.993], [0.161, 3.307, 5.877], [8.515, 2.015, 5.704], [6.722, 5.086, 10.692], [2.132, 10.333, 11.964], [10.464, 0.684, 10.575], [2.601, 1.917, 10.288], [1.306, 4.541, 14.288], [6.096, 1.58, 9.02], [7.073, 1.446, 6.134], [10.377, 5.223, 7.629], [4.625, 1.343, 8.332], [3.629, 8.592, 5.988], [8.89, 4.708, 9.586], [6.535, 8.962, 5.984], [9.963, 1.967, 6.407], [4.356, 5.309, 8.248], [3.497, 1.855, 12.776], [9.2, 5.596, 5.309], [4.048, 3.276, 13.298], [3.278, 10.014, 9.726], [4.848, 8.102, 11.45], [9.308, 10.013, 8.823], [1.372, 5.433, 5.356], [4.016, 4.548, 5.237], [2.956, 5.472, 7.45], [5.168, 4.098, 7.524], [2.117, 0.875, 7.854], [0.306, 4.863, 12.976], [3.246, 7.139, 5.416], [9.157, 5.873, 8.482], [1.527, 5.896, 15.112], [4.272, 7.502, 24.763], [2.384, 8.528, 14.963], [0.774, 10.316, 24.718], [6.285, 0.181, 20.634], [4.24, 9.459, 21.056], [0.774, 3.696, 23.228], [4.274, 8.948, 23.241], [0.48, 1.126, 20.305], [6.026, 5.111, 22.746], [2.608, 5.265, 20.731], [7.844, 6.49, 20.826], [5.445, 9.761, 18.848], [4.273, 3.695, 23.23], [0.29, 0.278, 15.531], [4.058, 6.616, 20.624], [6.025, 10.361, 22.756], [0.773, 5.062, 24.703], [7.771, 10.316, 24.717], [7.776, 5.063, 24.703], [2.524, 5.11, 22.747], [7.726, 4.073, 21.026], [9.433, 6.622, 18.954], [2.352, 10.405, 20.654], [7.771, 2.258, 24.759], [9.011, 1.994, 16.867], [7.771, 7.503, 24.761], [8.282, 6.439, 12.426], [6.022, 6.358, 24.333], [6.643, 10.328, 17.319], [4.271, 2.256, 24.761], [0.774, 8.95, 23.243], [1.018, 2.814, 19.4], [9.311, 0.07, 20.667], [2.524, 2.581, 22.946], [9.524, 7.835, 22.951], [7.773, 8.949, 23.242], [9.522, 10.362, 22.761], [6.108, 5.41, 20.633], [6.022, 7.835, 22.95], [2.522, 10.362, 22.759], [9.522, 6.356, 24.333], [9.522, 1.114, 24.342], [2.523, 6.358, 24.333], [4.992, 9.721, 16.03], [9.468, 5.202, 20.531], [0.773, 2.258, 24.758], [7.912, 7.88, 19.234], [6.022, 1.11, 24.34], [7.865, 1.236, 21.263], [0.582, 7.973, 19.147], [1.242, 2.028, 17.503], [2.414, 9.011, 19.173], [0.897, 3.942, 21.139], [0.668, 7.784, 17.155], [0.451, 3.396, 15.084], [9.522, 2.583, 22.947], [4.277, 10.314, 24.715], [7.692, 9.103, 20.987], [4.274, 5.062, 24.703], [2.722, 4.072, 19.029], [0.989, 6.418, 20.371], [0.715, 9.199, 21.128], [4.338, 8.133, 19.308], [9.524, 5.11, 22.745], [6.021, 2.582, 22.947], [7.772, 3.697, 23.228], [2.524, 7.836, 22.951], [4.283, 4.048, 21.147], [0.601, 7.593, 15.313], [2.523, 1.113, 24.341], [4.91, 7.162, 14.798], [0.773, 7.502, 24.762], [7.516, 8.662, 17.338], [8.813, 1.59, 13.659], [7.777, 2.781, 19.064], [5.306, 3.027, 14.311], [6.053, 7.027, 19.188], [6.905, 1.301, 15.598], [8.925, 5.195, 13.369], [0.083, 1.882, 16.154], [9.473, 6.331, 14.733], [5.639, 9.324, 12.208], [3.818, 7.501, 17.403], [4.374, 2.904, 19.164], [7.602, 0.514, 18.922], [2.781, 4.015, 13.952], [9.786, 0.636, 12.364], [5.673, 4.232, 18.994], [4.014, 8.242, 15.765], [5.363, 1.869, 20.264], [7.814, 3.986, 14.47], [4.668, 2.1, 17.661], [10.371, 9.749, 13.152], [0.826, 1.972, 12.477], [0.195, 3.704, 10.851], [8.185, 10.289, 11.787], [7.038, 2.301, 14.188], [9.557, 9.224, 19.14], [2.878, 1.686, 19.844]]}, "structure_after_r2SCAN": {"cell_angstrom": [10.5, 10.5, 30.0], "elements": "O Si Si O Si Si O O O O O O O O Si Si O Si O O Si O Si O O O O O O O O O Si Si Si Si O Si O O O O O O O O O Si Si Si O O Si O Si Si Si O O Si O Si O O O O O O O O Si O O O O Hf O Hf Hf O O Hf O O Hf O O O O O O O O O Hf O O O O Hf Hf O Hf Hf Hf O O Hf O Hf O O Hf Hf Hf O Hf O Hf Hf O Hf O O O O O O O O O O O O Hf O O Hf O O Hf Hf O O O O Na O O O W W O O O W O O W O W O O O O O Na O W O O", "tags": "001111010100100111101010100001111000001110011111100001000101111000001001212112212111211222221112121212211222212222211212111111122121111222211212111111111111111111111111111", "positions_angstrom": [[3.792, 8.636, 7.624], [7.759, 6.128, 5.891], [9.431, 1.131, 9.359], [8.594, 2.255, 10.193], [10.429, 8.785, 8.869], [2.349, 9.309, 10.819], [2.529, 9.743, 5.695], [4.037, 5.31, 9.817], [0.84, 8.974, 7.498], [9.661, 7.359, 8.956], [9.82, 1.981, 8.027], [0.315, 0.647, 6.007], [0.989, 8.759, 10.139], [5.934, 2.507, 5.601], [5.158, 8.145, 8.366], [6.674, 0.123, 11.678], [9.821, 4.581, 18.846], [3.195, 0.993, 9.04], [6.454, 1.465, 12.592], [5.305, 6.587, 7.983], [2.278, 1.526, 11.853], [7.894, 6.068, 7.502], [5.223, 5.333, 10.952], [7.062, 10.428, 5.555], [6.339, 2.962, 9.722], [6.581, 5.103, 5.443], [7.075, 1.338, 7.753], [5.059, 8.904, 5.318], [7.426, 7.683, 5.482], [5.31, 8.284, 9.928], [3.278, 8.223, 11.556], [6.313, 0.394, 10.133], [7.631, 3.819, 10.359], [0.003, 4.905, 6.03], [1.467, 10.311, 6.78], [2.9, 5.617, 5.824], [6.392, 8.9, 7.623], [5.436, 4.038, 5.908], [4.817, 4.021, 11.779], [5.197, 6.629, 11.935], [7.85, 3.83, 12.063], [0.161, 3.307, 5.877], [8.515, 2.015, 5.704], [6.663, 5.236, 10.291], [2.105, 10.428, 11.964], [10.461, 0.77, 10.611], [2.629, 1.962, 10.279], [1.38, 5.063, 13.874], [6.097, 1.556, 9.016], [7.073, 1.446, 6.134], [10.377, 5.223, 7.629], [4.625, 1.343, 8.332], [3.629, 8.592, 5.988], [8.915, 4.722, 9.632], [6.535, 8.962, 5.984], [9.963, 1.967, 6.407], [4.356, 5.309, 8.248], [3.471, 2.037, 12.813], [9.2, 5.596, 5.309], [4.064, 3.516, 13.083], [3.298, 10.053, 9.748], [4.911, 8.143, 11.479], [9.338, 10.034, 8.873], [1.372, 5.433, 5.356], [4.016, 4.548, 5.237], [2.956, 5.472, 7.45], [5.168, 4.098, 7.524], [2.117, 0.875, 7.854], [0.189, 5.048, 12.649], [3.246, 7.139, 5.416], [9.157, 5.873, 8.482], [1.572, 6.577, 14.357], [4.264, 8.355, 24.494], [2.514, 9.175, 14.69], [0.766, 11.169, 24.45], [6.304, 1.015, 20.354], [4.243, 10.311, 20.767], [0.766, 4.549, 22.96], [4.266, 9.801, 22.972], [0.494, 1.953, 20.053], [6.018, 5.964, 22.478], [2.614, 6.126, 20.469], [7.865, 7.308, 20.57], [5.483, 10.568, 18.544], [4.265, 4.548, 22.962], [0.5, 0.962, 15.29], [4.085, 7.459, 20.395], [6.018, 11.214, 22.488], [0.765, 5.915, 24.435], [7.763, 11.169, 24.449], [7.768, 5.916, 24.435], [2.516, 5.963, 22.479], [7.722, 4.903, 20.735], [9.441, 7.394, 18.67], [2.315, 11.23, 20.384], [7.763, 3.111, 24.49], [9.144, 2.625, 16.596], [7.763, 8.356, 24.493], [8.213, 6.532, 12.052], [6.015, 7.211, 24.065], [6.755, 11.032, 17.037], [4.264, 3.109, 24.493], [0.766, 9.803, 22.975], [1.03, 3.646, 19.172], [9.344, 0.846, 20.383], [2.516, 3.434, 22.677], [9.516, 8.688, 22.683], [7.765, 9.802, 22.974], [9.514, 11.215, 22.493], [6.089, 6.261, 20.365], [6.015, 8.688, 22.682], [2.515, 11.215, 22.49], [9.515, 7.21, 24.065], [9.514, 1.968, 24.074], [2.515, 7.211, 24.065], [5.107, 10.414, 15.702], [9.456, 5.992, 20.257], [0.765, 3.111, 24.489], [7.943, 8.674, 19.001], [6.015, 1.964, 24.072], [7.889, 2.052, 20.948], [0.61, 8.723, 18.67], [1.342, 2.659, 17.368], [2.402, 9.83, 18.877], [0.871, 4.821, 20.87], [0.652, 8.414, 16.679], [0.666, 4.049, 14.927], [9.514, 3.436, 22.679], [4.269, 11.167, 24.446], [7.711, 9.927, 20.718], [4.266, 5.915, 24.435], [2.679, 4.928, 18.775], [1.074, 7.287, 19.982], [0.704, 10.056, 20.884], [4.341, 8.99, 19.08], [9.516, 5.963, 22.477], [6.014, 3.436, 22.678], [7.764, 4.55, 22.96], [2.516, 8.689, 22.682], [4.284, 4.869, 20.868], [0.701, 8.311, 14.806], [2.515, 1.966, 24.072], [5.01, 7.772, 14.609], [0.765, 8.355, 24.494], [7.578, 9.36, 17.061], [8.939, 1.806, 13.455], [7.762, 3.539, 18.863], [5.344, 3.418, 14.106], [6.06, 7.883, 18.975], [7.1, 1.833, 15.252], [8.926, 5.548, 13.22], [0.245, 2.538, 15.976], [9.484, 6.807, 14.344], [5.756, 9.367, 12.182], [3.868, 8.264, 17.173], [4.348, 3.776, 18.882], [7.693, 1.242, 18.632], [2.815, 4.465, 13.435], [9.891, 0.678, 12.455], [5.621, 5.123, 18.707], [4.134, 8.924, 15.52], [5.476, 2.701, 19.809], [7.945, 4.377, 14.41], [4.454, 3.078, 17.314], [10.378, 9.732, 13.37], [0.855, 2.066, 12.458], [0.255, 3.693, 10.615], [8.29, 10.361, 11.834], [7.079, 2.793, 13.796], [9.627, 9.986, 18.842], [2.916, 2.55, 19.676]]}, "run_times": ["melt and quench of 2 cells with the learned potential PET-MAD, 64 runs (171 atoms): 2,325 to 6,696 s each on 4 vCPUs (AMD EPYC, Intel Xeon).", "r²SCAN relaxation, 127 runs (171 atoms): 141 to 1,203 s each on 16 vCPUs (AMD EPYC, Intel Xeon).", "HSE06 single point, 4 runs (171 atoms): 728 to 1,085 s each on 16 vCPUs (AMD EPYC, Intel Xeon)."]}